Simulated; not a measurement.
{"formula": "SrAgF4", "space_group": "I4_1/a", "property": "relaxed structure and formation energy", "method": {"name": "r²SCAN", "program": "dft", "known_error": "On oxides and halides in our tests, it missed measured formation enthalpies by 0.07 eV per atom and volumes by 1% on average. Its competing phases and elements may have used any of our builds. Put on one zero, their energies agreed within 0.13 meV per atom in nine of ten, but about one magnetic run in fifty ended in another state."}, "notes": ["A learned potential took the relaxation's first steps, and DFT finished it. No distortion of lower symmetry was looked for, except any that an order of spins or orbitals brings, so the crystal may be unstable against one.", "The hull is built from a list of measured and predicted phases of these elements, in the same method. Most of those were relaxed by a learned potential and then loosely by DFT, which in a few left the potential's cell as it was.", "In our tests the cohesive energies of 22 transition metals missed by 0.4 eV per atom on average, and a compound carries its elements' errors in proportion.", "The formation energy is relative to fcc Ag, fcc Sr (ferromagnetic in r²SCAN, unlike the real metal; the moments lower that metal by about 8 meV per Sr atom) and F₂ molecules.", "r²SCAN can choose the wrong magnetic order, or give one to a crystal that really has none."], "caution": "Some of these results are doubtful; see the notes after them.", "structure": {"origin_choice": 2, "cell": {"a": 5.982, "c": 10.001}, "sites": [["Ag", "4a", 0, 0.25, 0.125], ["Sr", "4b", 0, 0.25, 0.625], ["F", "16f", 0.1348, 0.0679, 0.8403]], "relaxed_in": "r²SCAN", "before_relaxation": {"source": "a calculated one from the Alexandria database", "space_group": "I4_1/a", "origin_choice": 2, "cell": {"a": 6.032, "c": 10.614}, "sites": [["Ag", "4a", 0, 0.25, 0.125], ["Sr", "4b", 0, 0.25, 0.625], ["F", "16f", 0.1414, 0.0636, 0.8291]]}}, "values": {"formation_energy_eV_per_atom": -2.714, "energy_above_hull_meV_per_atom": 85, "cohesive_energy_eV_per_atom": 4.08, "band_gap_eV": 1.26, "gap_is_direct": false, "least_direct_gap_eV": 1.39, "density_g_per_cm3": 5.04, "volume_Å3_per_atom": 14.91, "magnetic_order": "antiferromagnetic", "kind_of_order_is_decided_in_this_method": true, "net_moment_μB_per_formula_unit": 0.0, "dimensions_of_bonding": 3, "is_polar": false, "nearest_neighbours_Å": {"Ag–F": 2.09, "Sr–F": 2.47}, "neighbours": {"Ag": "4 F at 2.09 Å [AgF₄, with angles of 92 and 161°]", "Sr": "8 F (4 at 2.47 and 4 at 2.54 Å)", "F": "1 Ag at 2.09 Å and 2 Sr at 2.47 and 2.54 Å"}, "shortest_distances_of_other_pairs_Å": {"Ag–Ag": 3.9, "Ag–Sr": 3.9, "Sr–Sr": 3.9}, "lowest_mixture_of_other_formulas": [{"formula": "Sr2AgF6", "space_group": "Cmce", "share_of_atoms": 0.75, "formation_energy_eV_per_atom": -3.277, "structure_is_by_analogy": true}, {"formula": "AgF2", "space_group": "Pbca", "share_of_atoms": 0.25, "formation_energy_eV_per_atom": -1.328, "structure_is_from": "the Materials Project"}], "energy_above_that_mixture_meV_per_atom": 75}, "notes_on_the_results": {"notes": ["Through its 4 F, Ag shares corners with 8 Sr. Through its 8 F, Sr shares edges with 4 Sr, and corners with 8 Ag.", "The crystal lies 85 meV per atom above another structure of this formula, one built by analogy with a form of SrCuF₄, in space group I4/mcm. That structure has a formation energy of −2.799 eV per atom and 15.4 Å³ per atom, and is listed with 12 atoms in its primitive cell. On its own mesh of k-points, that structure's gap is 1.1 eV in r²SCAN (a full calculation may find another magnetic order, and a gap that differs by about 1 eV).", "The band gap is indirect, from the zone-boundary point k = (0.5, 0, 0.5) to the zone-boundary point k = (0, 0, 1). The least direct gap lies at the zone-boundary point k = (0.5, 0.5, 0.5). Here k is in the reciprocal axes of the conventional cell.", "Without a U, the gap in r²SCAN of a compound with moments on an open d shell can be several times too narrow."]}, "run_times": {"relaxation_and_ground_state": ["The learned potential PET-MAD, first guess at the structure, which DFT may not use (12 atoms): 12 s on 4 vCPUs (AMD EPYC).", "r²SCAN single point, 4 runs (12 atoms, 4×4×4 k-mesh): from 5 s (light settings) to 13 s (spin-polarised, light settings) on 4 vCPUs (AMD EPYC), summing to 37 s.", "r²SCAN single point, 6 runs (spin-polarised): from 6 s (24 atoms, 32 k-points, light settings) to 12 s (12 atoms, 245 k-points) on 16 vCPUs (AMD EPYC), summing to 52 s.", "r²SCAN relaxation (12 atoms, 4×4×4 k-mesh, spin-polarised, 6 steps): 13 s on 16 vCPUs (AMD EPYC).", "r²SCAN single point with band energies, 2 runs (12 atoms, 245 k-points, spin-polarised): 8 s (bands at 30 k-points) and 18 s (bands at 64 k-points) on 16 vCPUs (AMD EPYC).", "Together these used 28 vCPU-minutes."]}}